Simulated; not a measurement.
{"material": "amorphous Ge₁₅Se₇₅Te₁₀", "family": "selector and phase-change alloys", "design": {"base": "Se", "second": "Ge", "second_percent": 15, "third": "Te", "third_percent": 10, "fourth": null, "fourth_percent": 0}, "nominal_atomic_percent": {"Ge": 15.0, "Se": 75.0, "Te": 10.0}, "method": "One cell of this glass, which learned potentials quenched from the melt and DFT then relaxed. One cell's values scatter about the glass's. The melts were cooled under a load, which was chosen to bring six trial glasses near their measured densities. So fast a quench leaves more disorder than a real glass has, and the composition may really crystallise or unmix. VASP then calculated the cells in r²SCAN+rVV10 at one k-point, without spin. A cell counts as relaxed if no force is over 0.15 eV/Å. A learned potential proposes how the ions follow a strain or a field, and directions in which it slides are pinned. That can leave one cell's modulus a fifth too high. The moduli are Voigt's averages, an upper bound. Neighbours are counted within 0.4 Å of the sum of their covalent radii but not across four-membered rings, and their means are over the atoms. The mean bond length averages each kind of bond's median. The formation energy is from the elements' crystals and molecules, whose runs had their own cutoff and k-meshes, with no correction. The electrons' responses are plain r²SCAN's. The spectrum is of independent electrons on a finer mesh, with the empty bands raised by HSE06's shift. Tauc's line is fitted where α is 100,000 to 400,000 per cm. The index is at 1550 nm, from that spectrum alone. The index leaves out the defects' absorption, below the Tauc gap or under 0.25 eV in r²SCAN. A nearly gapless cell's index can be a fifth from the others'.", "check_against_measurements": {"summary": "Against measurements on chalcogenide films and glasses, this method's mean error, and its root-mean-square error in a change, were: density 3% low and 4% (32 cases, and 1 with no value); Young's modulus 14% low and 20% (32 cases); index 7% high and 11% (18 cases); dielectric constant κ 4% high and 24% (8 cases, and 2 with no value); Tauc gap 22% low and 29% (27 cases). Over amorphous materials of all sorts, they were 1% high and 2% for 50 bond lengths, and 1% high and 13% for 53 coordination numbers. Between like materials the Tauc gap did no better than predicting no change. There were too few cases to judge dielectric constant κ. No formation energy or thermal conductivity was compared.", "properties": {"density": {"bar": "met", "least_change_taken_as_resolved": "10%"}, "Young's modulus": {"bar": "missed, with an error in a change of 20%, against a bar of 13% and 44% for predicting no change", "least_change_taken_as_resolved": "22%"}, "refractive index": {"bar": "missed, with an error in a change of 11%, against a bar of 3.5% and 22% for predicting no change", "least_change_taken_as_resolved": "13%"}, "mean bond length": {"bar": "missed, with an error in a change of 2.7% among films, against a bar of 2% and 22% for predicting no change", "least_change_taken_as_resolved": "4%"}, "mean coordination number": {"bar": "missed, with an error in a change of 13% (15% among films), against a bar of 10% and 69% for predicting no change", "least_change_taken_as_resolved": "17%"}}, "failed": {"Tauc gap, between like materials": "an error in a change of 29%, against a bar of 9% and 24% for predicting no change"}}, "atoms_in_the_cell": {"Ge": 15, "Se": 75, "Te": 10}, "density_g_per_cm3": 4.369, "youngs_modulus_gpa": 14.618, "mean_coordination": 2.34, "mean_bond_length_angstrom": 2.423, "formation_energy_ev_per_atom": -0.038, "bulk_modulus_gpa": 11.312, "shear_modulus_gpa": 5.69, "failures": [], "structure_from_the_learned_potential": {"cubic_cell_side_angstrom": 14.568, "positions_angstrom": {"Ge": [[5.053, 13.862, 1.724], [10.72, 0.003, 13.451], [13.426, 12.361, 13.107], [7.512, 13.445, 13.511], [12.556, 6.734, 0.811], [1.252, 14.064, 12.363], [4.332, 7.464, 0.188], [9.131, 6.123, 1.519], [2.565, 13.984, 7.328], [12.502, 0.672, 4.956], [13.619, 8.398, 3.705], [7.383, 11.418, 2.901], [12.093, 8.682, 8.731], [10.531, 12.392, 3.791], [9.271, 3.862, 4.202]], "Se": [[9.0, 12.38, 5.624], [8.093, 14.302, 11.361], [2.642, 10.74, 5.746], [7.238, 4.086, 11.716], [2.835, 8.759, 11.987], [1.629, 3.513, 10.274], [10.872, 2.289, 12.722], [3.579, 5.243, 12.035], [5.971, 2.188, 11.217], [11.091, 3.92, 5.765], [6.329, 7.69, 13.432], [14.455, 14.15, 4.136], [10.018, 2.204, 8.94], [12.75, 4.797, 14.015], [10.143, 0.06, 7.959], [6.103, 2.833, 5.383], [7.666, 10.508, 5.116], [9.6, 11.136, 2.022], [11.724, 2.29, 10.543], [5.221, 13.901, 13.906], [8.895, 0.119, 0.404], [11.916, 10.536, 13.101], [6.005, 12.77, 6.899], [5.697, 7.614, 9.949], [12.492, 6.381, 3.165], [4.831, 14.35, 8.183], [1.279, 2.846, 14.523], [10.87, 10.639, 8.196], [13.758, 9.887, 1.848], [1.293, 5.706, 3.385], [9.137, 5.463, 9.106], [1.153, 7.753, 4.608], [3.093, 13.043, 5.181], [4.712, 7.603, 2.539], [8.076, 1.835, 4.561], [13.707, 13.836, 11.252], [0.416, 1.884, 9.161], [10.714, 0.181, 3.434], [5.663, 10.581, 1.44], [3.098, 14.506, 11.034], [10.39, 7.491, 0.047], [1.311, 0.495, 14.53], [6.929, 13.728, 3.132], [12.012, 6.953, 7.058], [12.913, 2.998, 4.598], [0.966, 5.659, 7.595], [12.769, 11.673, 4.209], [3.846, 11.837, 2.259], [11.2, 7.658, 10.653], [0.833, 1.542, 3.239], [8.16, 3.747, 13.835], [2.985, 9.348, 14.24], [13.761, 3.343, 0.971], [6.906, 5.136, 8.483], [4.325, 6.859, 6.191], [10.186, 4.02, 2.002], [14.504, 8.108, 0.492], [10.208, 13.275, 11.507], [3.285, 5.237, 7.488], [3.308, 5.351, 14.391], [1.484, 1.526, 7.08], [8.149, 11.121, 13.69], [12.404, 13.638, 0.262], [9.706, 6.637, 7.064], [8.198, 10.183, 11.539], [12.341, 14.42, 7.2], [4.374, 1.553, 2.021], [7.016, 5.361, 0.637], [1.151, 12.509, 8.497], [2.829, 10.848, 8.085], [7.547, 5.518, 4.469], [14.395, 9.228, 8.706], [8.738, 7.315, 3.519], [12.356, 9.613, 5.323], [1.14, 11.95, 13.544]], "Te": [[3.811, 5.316, 3.26], [6.168, 2.684, 7.973], [7.054, 11.721, 9.102], [5.466, 9.51, 11.703], [8.518, 9.522, 8.246], [5.259, 8.859, 7.727], [0.712, 7.061, 9.707], [3.197, 1.813, 4.285], [3.389, 2.567, 11.99], [13.01, 8.377, 12.291]]}}, "structure_relaxed_by_dft": {"cubic_cell_side_angstrom": 14.659, "positions_angstrom": {"Ge": [[5.119, 13.869, 1.747], [10.808, 14.625, 13.478], [13.543, 12.438, 13.129], [7.604, 13.472, 13.608], [12.596, 6.751, 0.792], [1.257, 14.213, 12.443], [4.292, 7.557, 0.143], [9.17, 6.118, 1.556], [2.671, 14.065, 7.443], [12.582, 0.693, 4.979], [13.675, 8.429, 3.679], [7.457, 11.497, 2.924], [12.152, 8.793, 8.742], [10.64, 12.448, 3.803], [9.324, 3.867, 4.252]], "Se": [[9.067, 12.476, 5.611], [8.127, 14.361, 11.45], [2.668, 10.789, 5.964], [7.184, 4.111, 11.856], [2.793, 8.793, 12.013], [1.656, 3.521, 10.363], [10.947, 2.259, 12.761], [3.586, 5.343, 12.054], [5.947, 2.228, 11.318], [11.154, 3.989, 5.806], [6.3, 7.684, 13.484], [14.576, 14.264, 4.209], [10.116, 2.192, 8.966], [12.711, 4.78, 14.13], [10.26, 0.018, 8.034], [6.179, 2.8, 5.41], [7.73, 10.6, 5.134], [9.672, 11.211, 2.03], [11.8, 2.355, 10.587], [5.312, 13.939, 14.024], [9.009, 0.074, 0.394], [12.033, 10.607, 13.243], [6.086, 12.806, 6.976], [5.8, 7.669, 10.001], [12.557, 6.393, 3.131], [4.928, 14.383, 8.294], [1.244, 2.925, 14.583], [10.997, 10.786, 8.179], [13.779, 9.93, 1.825], [1.293, 5.765, 3.313], [9.191, 5.483, 9.143], [1.115, 7.784, 4.606], [3.154, 13.055, 5.31], [4.728, 7.605, 2.492], [8.181, 1.802, 4.627], [13.811, 13.975, 11.299], [0.542, 1.842, 9.224], [10.832, 0.165, 3.446], [5.785, 10.673, 1.394], [3.159, 0.019, 11.166], [10.406, 7.474, 0.037], [1.283, 0.578, 14.603], [7.026, 13.823, 3.12], [12.06, 7.023, 7.083], [12.946, 3.025, 4.612], [0.942, 5.758, 7.676], [12.887, 11.719, 4.232], [3.946, 11.834, 2.3], [11.209, 7.794, 10.649], [0.864, 1.551, 3.278], [7.977, 3.674, 14.032], [3.008, 9.495, 14.246], [13.826, 3.391, 0.988], [6.955, 5.158, 8.534], [4.386, 6.936, 6.31], [10.219, 4.007, 2.041], [14.52, 8.144, 0.443], [10.255, 13.358, 11.526], [3.263, 5.355, 7.598], [3.017, 5.595, 14.327], [1.654, 1.552, 7.159], [8.313, 11.159, 13.763], [12.471, 13.66, 0.211], [9.76, 6.673, 7.081], [8.192, 10.184, 11.643], [12.44, 14.512, 7.223], [4.365, 1.463, 2.005], [7.01, 5.392, 0.723], [1.253, 12.659, 8.691], [2.884, 10.927, 8.292], [7.569, 5.487, 4.533], [14.458, 9.349, 8.751], [8.782, 7.291, 3.576], [12.407, 9.639, 5.304], [1.187, 12.1, 13.611]], "Te": [[3.792, 5.362, 3.318], [6.26, 2.725, 7.977], [7.136, 11.742, 9.203], [5.45, 9.525, 11.796], [8.64, 9.671, 8.216], [5.288, 8.933, 7.819], [0.663, 7.187, 9.766], [3.244, 1.787, 4.249], [3.419, 2.633, 12.133], [13.024, 8.445, 12.325]]}}, "run_times": ["melt and quench on a learned NEP in LAMMPS, and an anneal on PET-MAD-S 1.6, 6 runs (100 atoms): 1,051 to 1,116 s each on 4 vCPUs (AMD EPYC).", "r²SCAN+rVV10 relaxation in VASP, 6 runs (100 atoms): 512 to 1,817 s each on 16 vCPUs (AMD EPYC).", "r²SCAN response to a field in VASP, 4 runs (100 atoms): 1,012 to 2,303 s each on 16 vCPUs (AMD EPYC, Intel Xeon).", "r²SCAN+rVV10 force constants in VASP, 4 runs (100 atoms): 459 to 954 s each on 16 vCPUs (AMD EPYC).", "r²SCAN+rVV10 elastic constants in VASP, 6 runs (100 atoms): 657 to 1,423 s each on 16 vCPUs (AMD EPYC, Intel Xeon).", "HSE06 levels in VASP, 4 runs (100 atoms): 156 to 353 s each on 16 vCPUs (AMD EPYC, Intel Xeon).", "r²SCAN optical spectrum in VASP, 4 runs (100 atoms): 467 to 977 s each on 16 vCPUs (AMD EPYC)."]}